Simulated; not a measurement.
{"formula": "Ca2CuGeSi2", "space_group": "Fmmm", "property": "electric field gradients and quadrupole couplings", "method": {"name": "r²SCAN", "program": "dft", "known_error": "In our tests on 74 crystals, 83 quadrupole couplings of various elements lay typically 10% from the measured ones, and within 25% four times in five, though small ones can be far off."}, "notes": ["The gradients are for atoms at rest. Vzz is the tensor's principal value of largest size. A coupling is the size of eQVzz/h, for the isotope's tabulated quadrupole moment Q (Stone, IAEA, INDC(NDS)-0833, 2021). A site's number counts its element's sites in the structure's order."], "caution": "Some of these results are doubtful; see the notes after them.", "structure": {"cell": {"a": 8.106, "b": 8.691, "c": 14.028}, "sites": [["Ca", "8f", 0.25, 0.25, 0.25], ["Ca", "8h", 0, 0.2447, 0], ["Cu", "8i", 0, 0, 0.3368], ["Ge", "8i", 0, 0, 0.1688], ["Si", "16n", 0.2433, 0, 0.4171]], "relaxed_in": "r²SCAN", "starting_structure": "a calculated one from the Open Quantum Materials Database"}, "values": {"sites": {"Ca1": {"Vzz_1e21_V_per_m2": 0.07, "asymmetry": 0.41, "isotope": "43Ca", "quadrupole_coupling_size_MHz": 0.07, "highest_NQR_line_MHz": 0.015}, "Ca2": {"Vzz_1e21_V_per_m2": -0.04}, "Cu": {"Vzz_1e21_V_per_m2": 4.69, "asymmetry": 0.28, "Vzz_axis": "along b", "isotope": "63Cu", "quadrupole_coupling_size_MHz": 25.0, "highest_NQR_line_MHz": 12.6}, "Ge": {"Vzz_1e21_V_per_m2": 5.52, "asymmetry": 0.14, "isotope": "73Ge", "quadrupole_coupling_size_MHz": 26.2, "highest_NQR_line_MHz": 4.35}, "Si": {"Vzz_1e21_V_per_m2": -2.26, "asymmetry": 0.79}}}, "ground_state": {"method": "r²SCAN", "program": "dft", "energy_above_hull_meV_per_atom": 0, "magnetic_order": "none"}, "notes_on_the_results": {"notes": ["By Löwdin's projections, Cu's d orbitals hold 9.72 electrons, and dxy + dx²−y² − (dxz + dyz)/2 − dz² is −0.07, with z along the axis of Vzz. These counts move charge from anions to cations, so they compare only between sites with like neighbours, and to about 0.03 electron. A positive imbalance makes Vzz more positive, but uneven p orbitals, which aren't counted, often outweigh it.", "At Ca1, Ca2, Ge and Si, a coarser mesh of k-points may change the gradient by up to a quarter, or by 0.04 × 10²¹ V/m² where it is small.", "At Ca2 the asymmetry comes out as 0.17, and 43Ca's coupling and highest NQR line as 0.035 and 0.008 MHz. Only Vzz is given as a value, and it shows only that the gradient is near zero, since in a metal so small a one may be mostly the k-mesh's noise."]}, "run_times": {"this_property": ["r²SCAN single point with electric field gradients, 2 runs (12 atoms): 9 s (360 k-points) and 17 s (864 k-points) on 16 vCPUs (AMD EPYC).", "r²SCAN single point (12 atoms, 360 k-points): 12 s on 16 vCPUs (AMD EPYC).", "Together these used 10 vCPU-minutes."]}}